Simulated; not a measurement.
{"formula": "MgGeN2", "space_group": "I-42d", "property": "effective masses", "method": {"name": "r²SCAN without spin–orbit coupling or phonons, as the bare bands' conductivity masses, averaged over each edge's carriers at 300 K", "program": "The DFT code and BoltzTraP2 26.3.1", "known_error": "In our tests against HSE06 with spin–orbit coupling, r²SCAN's mean masses were 8% off for the electrons of 12 semiconductors and 13% off for the holes of nine, which were mostly too light."}, "notes": ["A carrier's mass is the harmonic mean over directions.", "The distance to the next band is the least at one k-point, among the states within 0.1 eV of the edge.", "The remaining notes are on the crystal's structure and ground state.", "The gap in r²SCAN is typically 20 to 30% too narrow, by our tests."], "values": {"electron_mass_mₑ": 0.26, "electron_masses_by_direction_mₑ": {"in the ab plane": 0.27, "along c": 0.24}, "electron_density_of_states_mass_mₑ": 0.25, "effective_density_of_conduction_states_at_300_K_per_cm3": 3.2e+18, "conduction_bottom_at": "Γ", "distance_to_the_next_conduction_band_eV": 0.7, "hole_mass_mₑ": 1.2, "hole_masses_by_direction_mₑ": {"in the ab plane": 1.4, "along c": 0.86}, "hole_density_of_states_mass_mₑ": 1.3, "effective_density_of_valence_states_at_300_K_per_cm3": 3.8e+19, "valence_top_at": "Γ", "distance_to_the_next_valence_band_eV": 0.08}, "structure": {"cell": {"a": 4.681, "c": 8.56}, "sites": [["Mg", "4a", 0, 0, 0], ["Ge", "4b", 0, 0, 0.5], ["N", "8d", 0.2889, 0.25, 0.125]], "relaxed_in": "r²SCAN", "starting_structure": "a calculated one from the Alexandria database"}, "ground_state": {"method": "r²SCAN", "program": "dft", "energy_above_hull_meV_per_atom": 27, "magnetic_order": "none"}, "notes_on_the_results": {"notes": ["The remaining notes are on the crystal's structure and ground state.", "The crystal lies 27 meV per atom above another structure of this formula, one from the Materials Project in space group Pna2_1."]}, "run_times": {"this_property": ["r²SCAN single point with band energies, 4 runs (8 atoms, 5×5×5 k-mesh): from 6 s (bands at 66 k-points) to 14 s (bands at 259 k-points) on 4 vCPUs, summing to 42 s.", "r²SCAN single point with band energies, 2 runs (8 atoms, 5×5×5 k-mesh, bands at 320 k-points): 5 to 8 s each on 16 vCPUs (AMD EPYC).", "BoltzTraP2, band interpolation and Boltzmann transport (8 atoms, 4 bands, 637 irreducible k-points): 29 s on 4 vCPUs (AMD EPYC).", "Together these used 8.2 vCPU-minutes."]}}